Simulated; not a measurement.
{"formula": "Zr2NiAs", "space_group": "Amm2", "property": "Bader charges", "method": {"name": "r²SCAN, with Bader's analysis of the density", "program": "our DFT code", "known_error": "In our tests on over 100 crystals, our DFT code's and VASP's mean charges of an element differed by 0.01 e in the median, and by about 0.3 e at most, in perchlorates, where our DFT code's match a calculation with all the electrons."}, "notes": ["Sites are numbered by element in the order of the structure's list, and are given only where an element's atoms differ by 0.05 e or more.", "A Bader charge is not an oxidation state: in a salt it's usually smaller, and in an alloy it also counts how the atoms share the space.", "Our own script averages the atoms' charges, and gives any maximum of the density on a bond between two like atoms of a non-metal or metalloid to those atoms.", "Electrons between the atoms, as in an electride, count as an atom's unless the density has a maximum there."], "values": {"mean_charges_e": {"Zr": 1.42, "Ni": -1.24, "As": -1.59}, "charges_of_unlike_sites_e": {"Zr1": 1.38, "Zr2": 1.46}, "mean_basin_volumes_Å3": {"Zr": 15.4, "Ni": 17.9, "As": 21.9}}, "structure": {"cell": {"a": 3.758, "b": 3.714, "c": 10.1}, "sites": [["Zr", "2a", 0, 0, 0], ["Zr", "2b", 0.5, 0, 0.2961], ["Ni", "2a", 0, 0, 0.7263], ["As", "2b", 0.5, 0, 0.5766]], "relaxed_in": "r²SCAN", "starting_structure": "a calculated one from the Alexandria database"}, "ground_state": {"method": "r²SCAN", "program": "our DFT code", "energy_above_hull_meV_per_atom": 28, "magnetic_order": "none"}, "notes_on_the_results": {"notes": ["The remaining notes are on the crystal's structure and ground state.", "The crystal lies 28 meV per atom above another structure of this formula, one built by analogy with a form of Zr₂NiP, in space group P2_1/m."]}, "run_times": {"this_property": ["Our DFT code, r²SCAN single point with Bader charges (4 atoms, 3,240 k-points): 68 s on 4 vCPUs (Intel Xeon)."]}}